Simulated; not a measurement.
{"material": "amorphous La₀.₆Zr₀.₄O₁.₇ on Si", "family": "amorphous insulators on silicon, germanium and other cubic channels", "design": {"channel": "Si", "host": "La", "guest": "Zr", "share": 0.4, "nitrogen": 0}, "what": "one periodic stack of amorphous La₀.₆Zr₀.₄O₁.₇ and Si(001), with two interfaces", "formula": "La24Zr16O84Si88", "method": "A stack is periodic, with two abrupt interfaces on Si(001), and has no native oxide, interlayer, hydrogen or fixed charge. The insulator has just enough extra anions to take the electrons of the faces' cut bonds. The insulator was melted and quenched between the faces by the learned potential PET-MAD, with every mass set to 25 u, under restraints that keep the channel whole, its back bonds free of anions, the anions apart and the film unpolarised. Then r²SCAN relaxed it for up to about eight steps at one k-point, with the channel's inner planes held, and lined up the two sides by the potentials at their atoms. The insulator's edges are medians over 6 cells of the glass alone, which PET-MAD quenched and r²SCAN relaxed. They are from PBE0 with 1/ε∞ of exact exchange, in one snapshot of PET-MAD's zero-point and 300 K vibrations. The channel's edges are HSE06's at r²SCAN's lattice, with the valence edge raised as spin–orbit coupling raises r²SCAN's. The code is our DFT code, but for the channel's lattice and spin–orbit shift and the glass's ε∞, which are VASP's.", "check_against_measurements": {"summary": "This method failed its check, against internal photoemission from one group on 12 channels and photoemission from seven groups on silicon. Between channels, a change in the insulator's conduction edge over the channel's valence edge was 0.68 eV off (root mean square), where 0.5 was allowed and predicting no change gives 0.70. A change of insulator was 0.69 eV off for electrons, against 0.64, and 0.87 for holes, against 0.92. Without silica, both were about twice as far off as predicting no change. Against internal photoemission, the conduction edges of insulators other than silica lay 0.5 eV too low on silicon, on average, and 0.5 eV too high on germanium. Barriers for holes were 0.7 eV too high on average, and Al₂O₃'s and HfO₂'s on silicon 0.9 to 2.3 eV too high. Nine of the alloy channels weren't compared, SiGe among them. The channel's gap, which the barrier for electrons subtracts, is unchecked, as are the density, the permittivity and the bonds.", "properties": {}}, "caveats": ["The potential feels no long-range field, and it sets where the ions near the interface end up, and so the interface's dipole. Melting eight pairs again in r²SCAN moved their mean barriers by up to 0.7 eV, and the standard errors leave that out.", "A stack has a gap if r²SCAN gives it over 0.3 eV at its one k-point. The others are averaged in, and the mean is unsound if they are the majority.", "By our own rule, a cell is partly crystallised if its cations' strongest Bragg peak is over half a perfect crystal's. Glassy ones have 0.15 to 0.4 of it, and some lie between.", "The hybrid's gaps of these glasses can miss those of real films by about 2 eV either way. Silica's is 9.9 eV against a measured 8.9 (Afanas'ev and Stesmans, 2000)."], "against_photoemission": "This very pair wasn't compared. In the check's AlLaO₃ on Si, the insulator's conduction edge over the channel's valence edge is within 0.1 eV of one group's measured value, and the barrier for holes is 0.36 eV above what follows from that group's gap of the insulator. In the check's LaLuO₃ on Si, the insulator's conduction edge over the channel's valence edge is 0.12 eV below one group's measured value, and the barrier for holes is 0.21 eV above what follows from that group's gap of the insulator. In the check's LaScO₃ on Si, the insulator's conduction edge over the channel's valence edge is 0.18 eV below one group's measured value, and the barrier for holes is within 0.1 eV of what follows from that group's gap of the insulator. This design may miss by another amount.", "this_stack": {"electron_barrier_ev": 2.122, "hole_barrier_ev": 2.312, "r2scan_gap_at_one_k_point_ev": 0.549}, "mean_of_all_stacks": {"electron_barrier_ev": 1.835, "hole_barrier_ev": 2.598, "percent_with_a_gap": 100.0}, "partly_crystallised": false, "strongest_bragg_peak_of_the_cations": 0.316, "mean_atom_of_the_channel_faces": {"bonds_to_insulator_anions": 1.938, "bonds_to_insulator_cations": 0.0, "bonds_along_the_face": 0.0, "share_with_under_four_bonds": 0.062}, "largest_force_left_ev_angstrom": 0.112, "quench_ps": 13.8, "structure_from_learned_potential": {"lattice_angstrom": [[10.88, 0.0, 0.0], [0.0, 10.88, 0.0], [0.0, 0.0, 31.88]], "sites_fractional": [["Si", 0.0259, 0.0202, 0.4244], ["Si", 0.2349, 0.2289, 0.4282], ["Si", 0.9799, 0.4784, 0.4319], ["Si", 0.2744, 0.7731, 0.43], ["Si", 0.4791, 0.9857, 0.4263], ["Si", 0.7691, 0.2654, 0.4298], ["Si", 0.5181, 0.5122, 0.428], ["Si", 0.7321, 0.724, 0.4226], ["Si", 0.1246, 0.3753, 0.3874], ["Si", 0.3723, 0.1237, 0.3832], ["Si", 0.1327, 0.8745, 0.3841], ["Si", 0.3754, 0.6249, 0.3864], ["Si", 0.6285, 0.3716, 0.3852], ["Si", 0.878, 0.129, 0.3841], ["Si", 0.6235, 0.875, 0.3839], ["Si", 0.8795, 0.6168, 0.3841], ["Si", 0.0032, 0.2532, 0.3416], ["Si", 0.2501, 0.9999, 0.3401], ["Si", 0.0014, 0.75, 0.3426], ["Si", 0.2494, 0.5002, 0.3435], ["Si", 0.5003, 0.2501, 0.3422], ["Si", 0.7513, 0.0012, 0.3422], ["Si", 0.4983, 0.7485, 0.3415], ["Si", 0.7498, 0.4984, 0.3411], ["Si", 0.125, 0.125, 0.2986], ["Si", 0.375, 0.375, 0.2986], ["Si", 0.125, 0.625, 0.2986], ["Si", 0.375, 0.875, 0.2986], ["Si", 0.625, 0.125, 0.2986], ["Si", 0.875, 0.375, 0.2986], ["Si", 0.625, 0.625, 0.2986], ["Si", 0.875, 0.875, 0.2986], ["Si", 0.0, 0.0, 0.256], ["Si", 0.25, 0.25, 0.256], ["Si", 0.0, 0.5, 0.256], ["Si", 0.25, 0.75, 0.256], ["Si", 0.5, 0.0, 0.256], ["Si", 0.75, 0.25, 0.256], ["Si", 0.5, 0.5, 0.256], ["Si", 0.75, 0.75, 0.256], ["Si", 0.125, 0.375, 0.2133], ["Si", 0.375, 0.125, 0.2133], ["Si", 0.125, 0.875, 0.2133], ["Si", 0.375, 0.625, 0.2133], ["Si", 0.625, 0.375, 0.2133], ["Si", 0.875, 0.125, 0.2133], ["Si", 0.625, 0.875, 0.2133], ["Si", 0.875, 0.625, 0.2133], ["Si", 0.0, 0.25, 0.1706], ["Si", 0.25, 0.0, 0.1706], ["Si", 0.0, 0.75, 0.1706], ["Si", 0.25, 0.5, 0.1706], ["Si", 0.5, 0.25, 0.1706], ["Si", 0.75, 0.0, 0.1706], ["Si", 0.5, 0.75, 0.1706], ["Si", 0.75, 0.5, 0.1706], ["Si", 0.125, 0.125, 0.128], ["Si", 0.375, 0.375, 0.128], ["Si", 0.125, 0.625, 0.128], ["Si", 0.375, 0.875, 0.128], ["Si", 0.625, 0.125, 0.128], ["Si", 0.875, 0.375, 0.128], ["Si", 0.625, 0.625, 0.128], ["Si", 0.875, 0.875, 0.128], ["Si", 0.9993, 0.0037, 0.0818], ["Si", 0.2479, 0.249, 0.085], ["Si", 0.0041, 0.5002, 0.085], ["Si", 0.2468, 0.7499, 0.0844], ["Si", 0.5054, 0.9978, 0.0852], ["Si", 0.7562, 0.2428, 0.0844], ["Si", 0.5037, 0.4979, 0.0849], ["Si", 0.7436, 0.7535, 0.0851], ["Si", 0.1274, 0.3747, 0.0401], ["Si", 0.378, 0.1223, 0.0449], ["Si", 0.1242, 0.8741, 0.039], ["Si", 0.3758, 0.6246, 0.043], ["Si", 0.6301, 0.3656, 0.0436], ["Si", 0.8771, 0.1297, 0.0348], ["Si", 0.6264, 0.8792, 0.0382], ["Si", 0.8703, 0.6247, 0.0459], ["Si", 0.9838, 0.2863, 0.9928], ["Si", 0.2779, 0.9854, 0.0003], ["Si", 0.9676, 0.7623, 0.001], ["Si", 0.2852, 0.4684, 0.0004], ["Si", 0.4895, 0.2554, 0.0017], ["Si", 0.7695, 0.9804, 0.9913], ["Si", 0.4762, 0.7693, 0.9994], ["Si", 0.7675, 0.4814, 0.0036], ["Zr", 0.4815, 0.5206, 0.6078], ["O", 0.5225, 0.5261, 0.8077], ["O", 0.8814, 0.0088, 0.6899], ["O", 0.1502, 0.7217, 0.6419], ["Zr", 0.7552, 0.4253, 0.6739], ["O", 0.1413, 0.6569, 0.5531], ["O", 0.1555, 0.9732, 0.6907], ["O", 0.6352, 0.9579, 0.7161], ["O", 0.2148, 0.4376, 0.8169], ["O", 0.0446, 0.2568, 0.9476], ["O", 0.3615, 0.6892, 0.8787], ["La", 0.4955, 0.2438, 0.5128], ["O", 0.9741, 0.2776, 0.7724], ["O", 0.1357, 0.7192, 0.7906], ["Zr", 0.7298, 0.9122, 0.8844], ["O", 0.789, 0.74, 0.8851], ["La", 0.0635, 0.1806, 0.7057], ["O", 0.1288, 0.1236, 0.4417], ["La", 0.598, 0.6665, 0.5173], ["O", 0.5058, 0.706, 0.9554], ["O", 0.3819, 0.8772, 0.4408], ["O", 0.6436, 0.3011, 0.7116], ["O", 0.821, 0.6705, 0.5481], ["La", 0.554, 0.0376, 0.7846], ["O", 0.4482, 0.3673, 0.5729], ["La", 0.1833, 0.395, 0.8858], ["O", 0.1516, 0.9387, 0.5656], ["O", 0.905, 0.8, 0.6239], ["O", 0.8238, 0.4786, 0.7326], ["O", 0.8737, 0.3741, 0.4404], ["La", 0.3426, 0.6371, 0.7953], ["O", 0.5368, 0.057, 0.4658], ["La", 0.2577, 0.2, 0.7988], ["O", 0.5312, 0.9462, 0.8934], ["Zr", 0.5612, 0.359, 0.8338], ["La", 0.0205, 0.982, 0.6209], ["O", 0.6965, 0.1661, 0.5296], ["O", 0.7267, 0.7362, 0.7315], ["O", 0.1222, 0.0438, 0.7717], ["La", 0.003, 0.7646, 0.8445], ["O", 0.7813, 0.7733, 0.467], ["O", 0.4121, 0.6267, 0.5566], ["O", 0.3526, 0.1449, 0.5565], ["La", 0.5522, 0.7664, 0.6804], ["O", 0.4238, 0.3298, 0.8823], ["O", 0.9422, 0.89, 0.7839], ["Zr", 0.7948, 0.2892, 0.7537], ["O", 0.0789, 0.5793, 0.8881], ["O", 0.8789, 0.3945, 0.9822], ["O", 0.3702, 0.5361, 0.7297], ["La", 0.9378, 0.0877, 0.8143], ["O", 0.4411, 0.1904, 0.6532], ["La", 0.205, 0.7088, 0.9341], ["O", 0.414, 0.8556, 0.8079], ["O", 0.1908, 0.334, 0.561], ["Zr", 0.4872, 0.1405, 0.8975], ["O", 0.1012, 0.1982, 0.8574], ["Zr", 0.9872, 0.677, 0.6629], ["Zr", 0.8136, 0.5119, 0.5781], ["La", 0.4262, 0.3339, 0.7127], ["O", 0.9774, 0.7875, 0.713], ["O", 0.6227, 0.6236, 0.4378], ["O", 0.2494, 0.0533, 0.9567], ["O", 0.8758, 0.3736, 0.547], ["Zr", 0.3331, 0.0456, 0.6756], ["O", 0.2728, 0.7595, 0.7233], ["La", 0.6933, 0.1169, 0.6701], ["O", 0.8811, 0.9167, 0.5422], ["O", 0.2184, 0.7231, 0.4728], ["O", 0.2887, 0.269, 0.4734], ["O", 0.7739, 0.1044, 0.7642], ["La", 0.0871, 0.0647, 0.9125], ["O", 0.3337, 0.4323, 0.6449], ["La", 0.1557, 0.1334, 0.5292], ["O", 0.3471, 0.0738, 0.8616], ["Zr", 0.1247, 0.8648, 0.7442], ["O", 0.2154, 0.2956, 0.7351], ["O", 0.4693, 0.2593, 0.789], ["O", 0.8676, 0.2665, 0.6906], ["O", 0.6385, 0.7512, 0.619], ["O", 0.6324, 0.8648, 0.5359], ["O", 0.874, 0.5373, 0.6391], ["La", 0.0043, 0.7622, 0.5112], ["O", 0.7052, 0.541, 0.9623], ["La", 0.7221, 0.5964, 0.7876], ["O", 0.6605, 0.4722, 0.8799], ["O", 0.5958, 0.5097, 0.6607], ["La", 0.5098, 0.5195, 0.9251], ["O", 0.1828, 0.8699, 0.8843], ["O", 0.0361, 0.538, 0.4735], ["O", 0.7459, 0.3174, 0.6194], ["La", 0.0516, 0.4881, 0.77], ["O", 0.7255, 0.3715, 0.8036], ["Zr", 0.8163, 0.8995, 0.7349], ["O", 0.4012, 0.375, 0.9889], ["O", 0.9142, 0.9698, 0.8761], ["La", 0.232, 0.5101, 0.5178], ["La", 0.8492, 0.5489, 0.9058], ["O", 0.7323, 0.0084, 0.9436], ["O", 0.5291, 0.1978, 0.9572], ["La", 0.2937, 0.7895, 0.5882], ["Zr", 0.2653, 0.6075, 0.6838], ["O", 0.9724, 0.961, 0.4665], ["O", 0.7686, 0.037, 0.6079], ["O", 0.0916, 0.549, 0.6993], ["O", 0.9088, 0.585, 0.8185], ["O", 0.003, 0.6914, 0.9581], ["Zr", 0.3125, 0.2724, 0.6053], ["O", 0.6123, 0.1741, 0.8563], ["O", 0.3644, 0.8667, 0.9858], ["O", 0.4142, 0.9125, 0.6465], ["O", 0.7041, 0.9273, 0.8236], ["O", 0.8791, 0.8763, 0.987], ["Zr", 0.7558, 0.8551, 0.5852], ["Zr", 0.3741, 0.8772, 0.8665], ["O", 0.3885, 0.0817, 0.7342], ["O", 0.2576, 0.5072, 0.9514], ["O", 0.6368, 0.5152, 0.5672], ["O", 0.9878, 0.1465, 0.5756], ["Zr", 0.8185, 0.212, 0.5727], ["La", 0.7502, 0.9897, 0.4885], ["O", 0.1975, 0.1578, 0.642], ["O", 0.476, 0.4701, 0.4745], ["O", 0.3945, 0.6634, 0.641]]}, "structure_after_r2scan": {"lattice_angstrom": [[10.88, 0.0, 0.0], [0.0, 10.88, 0.0], [0.0, 0.0, 31.88]], "sites_fractional": [["Si", 0.0293, 0.0207, 0.4257], ["Si", 0.2348, 0.2323, 0.4275], ["Si", 0.9851, 0.4861, 0.4309], ["Si", 0.2745, 0.7767, 0.4312], ["Si", 0.4775, 0.9882, 0.4262], ["Si", 0.7885, 0.2874, 0.4122], ["Si", 0.5156, 0.5184, 0.4288], ["Si", 0.7315, 0.727, 0.423], ["Si", 0.1271, 0.3791, 0.3873], ["Si", 0.3705, 0.1242, 0.3833], ["Si", 0.1329, 0.8754, 0.3849], ["Si", 0.3736, 0.6281, 0.387], ["Si", 0.618, 0.3784, 0.3837], ["Si", 0.8818, 0.1199, 0.3825], ["Si", 0.6219, 0.876, 0.3845], ["Si", 0.879, 0.6216, 0.3846], ["Si", 0.0056, 0.2566, 0.3413], ["Si", 0.2493, 0.9999, 0.3401], ["Si", 0.0022, 0.7513, 0.3425], ["Si", 0.2509, 0.5021, 0.3429], ["Si", 0.4981, 0.2475, 0.3413], ["Si", 0.7478, 0.9985, 0.3413], ["Si", 0.4983, 0.7489, 0.3416], ["Si", 0.7526, 0.5011, 0.3408], ["Si", 0.125, 0.125, 0.2986], ["Si", 0.375, 0.375, 0.2986], ["Si", 0.125, 0.625, 0.2986], ["Si", 0.375, 0.875, 0.2986], ["Si", 0.625, 0.125, 0.2986], ["Si", 0.875, 0.375, 0.2986], ["Si", 0.625, 0.625, 0.2986], ["Si", 0.875, 0.875, 0.2986], ["Si", 0.0, 0.0, 0.256], ["Si", 0.25, 0.25, 0.256], ["Si", 0.0, 0.5, 0.256], ["Si", 0.25, 0.75, 0.256], ["Si", 0.5, 0.0, 0.256], ["Si", 0.75, 0.25, 0.256], ["Si", 0.5, 0.5, 0.256], ["Si", 0.75, 0.75, 0.256], ["Si", 0.125, 0.375, 0.2133], ["Si", 0.375, 0.125, 0.2133], ["Si", 0.125, 0.875, 0.2133], ["Si", 0.375, 0.625, 0.2133], ["Si", 0.625, 0.375, 0.2133], ["Si", 0.875, 0.125, 0.2133], ["Si", 0.625, 0.875, 0.2133], ["Si", 0.875, 0.625, 0.2133], ["Si", 0.0, 0.25, 0.1706], ["Si", 0.25, 0.0, 0.1706], ["Si", 0.0, 0.75, 0.1706], ["Si", 0.25, 0.5, 0.1706], ["Si", 0.5, 0.25, 0.1706], ["Si", 0.75, 0.0, 0.1706], ["Si", 0.5, 0.75, 0.1706], ["Si", 0.75, 0.5, 0.1706], ["Si", 0.125, 0.125, 0.128], ["Si", 0.375, 0.375, 0.128], ["Si", 0.125, 0.625, 0.128], ["Si", 0.375, 0.875, 0.128], ["Si", 0.625, 0.125, 0.128], ["Si", 0.875, 0.375, 0.128], ["Si", 0.625, 0.625, 0.128], ["Si", 0.875, 0.875, 0.128], ["Si", 0.999, 0.0022, 0.0827], ["Si", 0.2471, 0.25, 0.0851], ["Si", 0.0024, 0.5007, 0.0853], ["Si", 0.2489, 0.7476, 0.0849], ["Si", 0.502, 0.0014, 0.0862], ["Si", 0.7557, 0.2436, 0.0848], ["Si", 0.504, 0.497, 0.0853], ["Si", 0.7429, 0.7539, 0.0859], ["Si", 0.1268, 0.377, 0.0406], ["Si", 0.373, 0.1212, 0.0446], ["Si", 0.1206, 0.8678, 0.0411], ["Si", 0.38, 0.6245, 0.0433], ["Si", 0.6272, 0.3641, 0.0438], ["Si", 0.8786, 0.1304, 0.0363], ["Si", 0.6253, 0.8838, 0.0412], ["Si", 0.8636, 0.6206, 0.0465], ["Si", 0.986, 0.2836, 0.9942], ["Si", 0.272, 0.9764, 0.0026], ["Si", 0.9601, 0.7598, 0.0032], ["Si", 0.2826, 0.4742, 0.0009], ["Si", 0.4833, 0.2578, 0.0022], ["Si", 0.7681, 0.9833, 0.9951], ["Si", 0.4828, 0.7728, 0.0015], ["Si", 0.7652, 0.4761, 0.0028], ["Zr", 0.4682, 0.53, 0.6074], ["O", 0.5052, 0.537, 0.8042], ["O", 0.8637, 0.0181, 0.6874], ["O", 0.1378, 0.7344, 0.6411], ["Zr", 0.7407, 0.4348, 0.6725], ["O", 0.1344, 0.662, 0.5542], ["O", 0.136, 0.9835, 0.6893], ["O", 0.6171, 0.9685, 0.7146], ["O", 0.206, 0.46, 0.8145], ["O", 0.0462, 0.2519, 0.9493], ["O", 0.3643, 0.7011, 0.8851], ["La", 0.4816, 0.2483, 0.514], ["O", 0.9542, 0.2836, 0.7713], ["O", 0.1195, 0.7281, 0.7877], ["Zr", 0.7264, 0.9252, 0.8881], ["O", 0.7821, 0.7521, 0.8832], ["La", 0.0419, 0.1884, 0.7047], ["O", 0.1273, 0.1289, 0.4414], ["La", 0.5917, 0.6724, 0.5171], ["O", 0.535, 0.7224, 0.9583], ["O", 0.3831, 0.8794, 0.443], ["O", 0.6271, 0.3089, 0.7097], ["O", 0.8077, 0.681, 0.5495], ["La", 0.5424, 0.0512, 0.7846], ["O", 0.4307, 0.3785, 0.5719], ["La", 0.179, 0.4104, 0.8831], ["O", 0.1366, 0.9419, 0.5614], ["O", 0.8944, 0.8106, 0.6222], ["O", 0.8053, 0.4876, 0.7319], ["O", 0.8765, 0.3754, 0.4396], ["La", 0.3293, 0.6525, 0.7911], ["O", 0.5357, 0.0662, 0.4643], ["La", 0.2381, 0.2025, 0.7967], ["O", 0.5227, 0.9631, 0.894], ["Zr", 0.5397, 0.3719, 0.8331], ["La", 0.0084, 0.9912, 0.6187], ["O", 0.6934, 0.1822, 0.5228], ["O", 0.7005, 0.7489, 0.7353], ["O", 0.1035, 0.0456, 0.7718], ["La", 0.9934, 0.774, 0.8429], ["O", 0.7812, 0.7775, 0.4672], ["O", 0.4048, 0.639, 0.5553], ["O", 0.3398, 0.1516, 0.5573], ["La", 0.529, 0.7786, 0.6837], ["O", 0.4075, 0.345, 0.8828], ["O", 0.9192, 0.8978, 0.7825], ["Zr", 0.7765, 0.2998, 0.7524], ["O", 0.0705, 0.5933, 0.8885], ["O", 0.8792, 0.3894, 0.9845], ["O", 0.3584, 0.5509, 0.7268], ["La", 0.9093, 0.0933, 0.8144], ["O", 0.4223, 0.2018, 0.6537], ["La", 0.1877, 0.7185, 0.9346], ["O", 0.4095, 0.8671, 0.81], ["O", 0.1769, 0.3404, 0.5603], ["Zr", 0.4716, 0.1528, 0.8981], ["O", 0.0895, 0.2226, 0.8544], ["Zr", 0.9739, 0.6867, 0.6612], ["Zr", 0.8028, 0.5183, 0.5777], ["La", 0.4111, 0.3462, 0.7126], ["O", 0.9568, 0.7951, 0.7115], ["O", 0.6233, 0.6254, 0.4383], ["O", 0.2351, 0.0356, 0.9585], ["O", 0.8638, 0.3846, 0.5444], ["Zr", 0.3144, 0.0569, 0.6759], ["O", 0.2613, 0.7716, 0.7218], ["La", 0.6742, 0.1255, 0.668], ["O", 0.8703, 0.928, 0.5427], ["O", 0.2159, 0.7272, 0.4737], ["O", 0.2861, 0.2736, 0.4731], ["O", 0.7553, 0.1134, 0.7615], ["La", 0.0977, 0.0759, 0.9067], ["O", 0.3151, 0.4445, 0.644], ["La", 0.144, 0.1408, 0.528], ["O", 0.3218, 0.0818, 0.8677], ["Zr", 0.1071, 0.8723, 0.742], ["O", 0.1962, 0.3033, 0.7343], ["O", 0.4502, 0.2675, 0.7884], ["O", 0.8506, 0.2775, 0.6892], ["O", 0.6283, 0.7765, 0.624], ["O", 0.6223, 0.8717, 0.5355], ["O", 0.8606, 0.5476, 0.6387], ["La", 0.9993, 0.7737, 0.5143], ["O", 0.7034, 0.5287, 0.9605], ["La", 0.7088, 0.6027, 0.7895], ["O", 0.6432, 0.4933, 0.8763], ["O", 0.5794, 0.5172, 0.6601], ["La", 0.5007, 0.5428, 0.9247], ["O", 0.1737, 0.8697, 0.8816], ["O", 0.0359, 0.54, 0.4738], ["O", 0.7357, 0.3321, 0.6162], ["La", 0.0388, 0.4929, 0.7688], ["O", 0.7056, 0.376, 0.803], ["Zr", 0.7991, 0.9086, 0.7327], ["O", 0.3952, 0.3773, 0.99], ["O", 0.9115, 0.9808, 0.8782], ["La", 0.2289, 0.5177, 0.5185], ["La", 0.839, 0.5576, 0.9025], ["O", 0.7279, 0.0118, 0.9476], ["O", 0.5214, 0.2017, 0.9574], ["La", 0.2861, 0.8018, 0.5869], ["Zr", 0.2501, 0.6164, 0.681], ["O", 0.9718, 0.9705, 0.4685], ["O", 0.7511, 0.0521, 0.6047], ["O", 0.0778, 0.56, 0.6979], ["O", 0.8987, 0.5853, 0.8204], ["O", 0.9888, 0.6899, 0.9597], ["Zr", 0.2955, 0.2824, 0.6051], ["O", 0.5917, 0.1921, 0.8559], ["O", 0.3626, 0.8601, 0.9886], ["O", 0.392, 0.9237, 0.6462], ["O", 0.7027, 0.9662, 0.8288], ["O", 0.8752, 0.8774, 0.991], ["Zr", 0.7423, 0.8654, 0.5858], ["Zr", 0.3679, 0.884, 0.8687], ["O", 0.3693, 0.0867, 0.7348], ["O", 0.2548, 0.5185, 0.9525], ["O", 0.6245, 0.5268, 0.5685], ["O", 0.9759, 0.1571, 0.5731], ["Zr", 0.8072, 0.2225, 0.5699], ["La", 0.7432, 0.9909, 0.489], ["O", 0.1799, 0.1671, 0.6406], ["O", 0.4753, 0.4736, 0.475], ["O", 0.3822, 0.6736, 0.6393]]}, "definitions": "The barrier for holes is the channel's valence edge less the insulator's, and that for electrons is the insulator's conduction edge less the channel's. By our own rule, the glass's valence edge passes over one filled level for every 20 anions, which in oxides usually puts it 0.2 to 0.7 eV under the highest, and with nitrogen can put it further. Its conduction edge passes over up to as many empty levels that are spread over fewer than ten atoms.", "run_times": ["r²SCAN and HSE06 on the channel's crystal in our DFT code (8 atoms): 26 s on 16 vCPUs (Intel Xeon).", "melt, quench and vibrations of the glass with PET-MAD, 6 runs (100 atoms): 2,197 to 2,716 s each on 4 vCPUs (AMD EPYC).", "r²SCAN relaxation of the glass in our DFT code, 6 runs (100 atoms): 167 to 1,066 s each on 16 vCPUs (AMD EPYC, Intel Xeon).", "levels of the glass in our DFT code, once with HSE06 and twice with dielectric-dependent PBE0, 6 runs (100 atoms): 274 to 711 s each on 16 vCPUs (AMD EPYC, Intel Xeon).", "melt and quench of the insulator on the channel with PET-MAD, 10 runs (212 atoms): 546 to 983 s each on 16 vCPUs (AMD EPYC, Intel Xeon).", "r²SCAN relaxation of the stack in our DFT code, 10 runs (212 atoms): 111 to 246 s each on 16 vCPUs (AMD EPYC, Intel Xeon)."]}